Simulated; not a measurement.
{"formula": "TlIn2GaF6", "space_group": "R-3", "property": "relaxed structure and formation energy", "method": {"name": "r²SCAN", "program": "our DFT code", "known_error": "On oxides and halides in our tests, it missed measured formation enthalpies by 0.07 eV per atom and volumes by 1% on average. Its competing phases and elements may have used any of our builds. Put on one zero, their energies agreed within 0.13 meV per atom in nine of ten, but about one magnetic run in fifty ended in another state."}, "notes": ["DFT took every step of the relaxation. No distortion of lower symmetry was looked for, except any that an order of spins or orbitals brings, so the crystal may be unstable against one.", "The values with spin–orbit coupling rest on a further run, with no atom moved. All the others leave it out. In our tests on six compounds, our DFT code and VASP differed by 0.01 eV per atom on average in the coupling's effect on the formation energy.", "The hull is built from a list of measured and predicted phases of these elements, in the same method. Most of those were relaxed by a learned potential and then loosely by DFT, which in a few left the potential's cell as it was.", "Without spin–orbit coupling, which lowers free atoms of Tl, Pb, Bi and Po, the cohesive energy is too high.", "The formation energy is relative to hcp Tl, tetragonal In, α-Ga and F₂ molecules.", "Our list of phases has no other structure of this formula, so none was compared.", "Without spin–orbit coupling, the gap in r²SCAN of a halide of Tl or Pb is typically about 10% too narrow.", "With spin–orbit coupling a gap in r²SCAN is usually too narrow, so it needn't be nearer the real one than the gap without."], "caution": "Some of these results are doubtful; see the notes after them.", "values": {"formation_energy_eV_per_atom": -2.289, "energy_above_hull_meV_per_atom": 42, "cohesive_energy_eV_per_atom": 3.79, "band_gap_eV": 2.93, "gap_is_direct": false, "least_direct_gap_eV": 3.14, "density_g_per_cm3": 5.76, "volume_Å3_per_atom": 17.82, "magnetic_order": "none", "formation_energy_with_spin_orbit_eV_per_atom": -2.267, "band_gap_with_spin_orbit_eV": 2.82, "least_direct_gap_with_spin_orbit_eV": 3.04, "dimensions_of_bonding": 3, "is_polar": false, "nearest_neighbours_Å": {"Ga–F": 1.91, "In–F": 2.48, "Tl–F": 2.84}, "neighbours": {"Tl": "6 F at 2.84 Å and 2 In at 3.47 Å", "In": "6 F (3 at 2.48 and 3 at 2.86 Å), 1 Ga at 3.16 Å and 1 Tl at 3.47 Å", "Ga": "6 F at 1.91 Å [GaF₆ octahedron, angles 86 to 94°]", "F": "1 Ga at 1.91 Å, 2 In at 2.48 and 2.86 Å and 1 Tl at 2.84 Å"}, "lowest_mixture_of_other_formulas": [{"formula": "TlGaF4", "space_group": "C2/c", "share_of_atoms": 0.5, "formation_energy_eV_per_atom": -2.636, "structure_is_by_analogy": true}, {"formula": "TlIn3F10", "space_group": "Pmma", "share_of_atoms": 0.233, "formation_energy_eV_per_atom": -2.708, "structure_is_by_analogy": true}, {"formula": "InGaF6", "space_group": "R-3", "share_of_atoms": 0.133, "formation_energy_eV_per_atom": -2.859, "structure_is_from": "Alexandria"}, {"formula": "In", "share_of_atoms": 0.133}], "energy_above_that_mixture_meV_per_atom": 42}, "structure": {"cell": {"a": 6.823, "c": 13.259}, "sites": [["Tl", "3a", 0, 0, 0], ["In", "6c", 0, 0, 0.2617], ["Ga", "3b", 0, 0, 0.5], ["F", "18f", 0.0248, 0.2304, 0.5891]], "relaxed_in": "r²SCAN", "before_relaxation": {"source": "a calculated one from the Alexandria database", "space_group": "P-1", "cell": {"a": 5.962, "b": 5.985, "c": 6.241, "alpha": 70.09, "beta": 69.82, "gamma": 67.94}, "sites": [["Tl", "1a", 0, 0, 0], ["In", "2i", 0.2555, 0.2592, 0.2709], ["Ga", "1h", 0.5, 0.5, 0.5], ["F", "2i", 0.2044, 0.3834, 0.6406], ["F", "2i", 0.335, 0.8042, 0.6066], ["F", "2i", 0.3835, 0.6426, 0.2163]]}}, "notes_on_the_results": {"notes": ["The crystal's relaxation began in space group P-1 with 10 atoms in the primitive cell, and ended within 0.03 Å of the higher symmetry of space group R-3.", "Through its 6 F, Tl shares edges with 6 In, and corners with 6 Ga. Through its 6 F, In shares a face with 1 Ga, edges with 3 Tl and 3 In, and corners with 3 Ga. Through its 6 F, Ga shares faces with 2 In, and corners with 6 Tl and 6 In.", "Started from a learned potential's guess instead, DFT relaxes the crystal into another form, which isn't clearly lower.", "No moments survive from a start with parallel spins.", "The band gap is indirect, from a point near k = (0.01, 0, 0.68) to a point near k = (0.28, 0.43, 0.53). The least direct gap lies at a point near k = (0.29, 0.4, 0.52). Here k is in the reciprocal axes of the conventional cell."]}, "run_times": {"relaxation_and_ground_state": ["The learned potential PET-MAD, first guess at the structure, which DFT may not use (10 atoms): 12 s on 4 vCPUs (AMD EPYC).", "Our DFT code, r²SCAN single point, 3 runs (10 atoms): from 9 s (36 k-points) to 19 s (60 k-points, spin-polarised) on 4 vCPUs (Intel Xeon), summing to 42 s.", "Our DFT code, r²SCAN relaxation, 4 runs (10 atoms): from 5 s (48 k-points, 3 steps) to 24 s (252 k-points, 2 steps) on 16 vCPUs (Intel Xeon), summing to 51 s.", "Our DFT code, r²SCAN relaxation, 2 runs (10 atoms, 36 k-points): 22 s (5 steps) and 23 s (10 steps) on 4 vCPUs (Intel Xeon).", "Our DFT code, r²SCAN single point with band energies (10 atoms, 48 k-points, bands at 180 k-points): 14 s on 16 vCPUs (Intel Xeon).", "Our DFT code, r²SCAN single point with band energies, 2 runs (10 atoms, 48 k-points): 14 s (bands at 75 k-points) and 19 s (bands at 91 k-points) on 4 vCPUs (Intel Xeon).", "Our DFT code, r²SCAN+SOC single point with band energies, 2 runs (10 atoms, 36 k-points): 9 s (bands at 17 k-points) and 9 s (with a search for the band edges over many further k-points) on 16 vCPUs (Intel Xeon).", "Together these used 31 vCPU-minutes."]}}